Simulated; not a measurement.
{"formula": "Ta5Nb5W2", "space_group": "C2/m", "property": "Bader charges", "method": {"name": "r²SCAN, with Bader's analysis of the density", "program": "our DFT code", "known_error": "In our tests on over 100 crystals, our DFT code's and VASP's mean charges of an element differed by 0.01 e in the median, and by about 0.3 e at most, in perchlorates, where our DFT code's match a calculation with all the electrons."}, "notes": ["Sites are numbered by element in the order of the structure's list, and are given only where an element's atoms differ by 0.05 e or more.", "A Bader charge is not an oxidation state: in a salt it's usually smaller, and in an alloy it also counts how the atoms share the space.", "Our own script averages the atoms' charges, and gives any maximum of the density on a bond between two like atoms of a non-metal or metalloid to those atoms.", "Electrons between the atoms, as in an electride, count as an atom's unless the density has a maximum there.", "The values leave out spin–orbit coupling."], "values": {"mean_charges_e": {"Ta": 0.14, "Nb": 0.27, "W": -1.03}, "charges_of_unlike_sites_e": {"Ta1": 0.05, "Ta2": 0.15, "Ta3": 0.17, "Nb1": 0.2, "Nb2": 0.24, "Nb3": 0.34}, "mean_basin_volumes_Å3": {"Ta": 17.6, "Nb": 16.3, "W": 20.9}}, "structure": {"cell": {"a": 9.842, "b": 4.637, "c": 9.813, "beta": 109.37}, "sites": [["Ta", "2a", 0, 0, 0], ["Ta", "4i", 0.162, 0, 0.5037], ["Ta", "4i", 0.2545, 0, 0.254], ["Nb", "2d", 0, 0.5, 0.5], ["Nb", "4i", 0.3276, 0, 0.9942], ["Nb", "4i", 0.4219, 0, 0.7507], ["W", "4i", 0.0821, 0, 0.751]], "relaxed_in": "r²SCAN", "starting_structure": "a calculated one from the Alexandria database"}, "ground_state": {"method": "r²SCAN", "program": "our DFT code", "energy_above_hull_meV_per_atom": 8, "magnetic_order": "none"}, "run_times": {"this_property": ["Our DFT code, r²SCAN single point with Bader charges (12 atoms, 480 k-points): 23 s on 16 vCPUs (AMD EPYC)."]}}